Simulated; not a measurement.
{"formula": "RbKNaCl3", "space_group": "P2_1/m", "property": "refractive index and optical absorption", "method": {"name": "r²SCAN+rVV10 by independent particles, moved to HSE06's gap, without excitons, local fields, phonons or spin–orbit coupling", "program": "dft", "known_error": "In our tests on 54 crystals with direct gaps over 1.2 eV, it missed the refractive index measured below the gap by 3% on average, while Abbe numbers were about a quarter too high, and absorption near the edge was often only half the measured."}, "notes": ["The onsets rest on HSE06's gap, which is too narrow in such halides, and leave out excitons, which lower a real edge and so take back part of that error. In our tests on five, that gap lay from 1.5 eV under the measured edge of absorption to 0.3 above it.", "The remaining notes are on the crystal's structure and ground state.", "The gap of a halide in r²SCAN+rVV10 is typically 25 to 35% too narrow, by our tests."], "structure": {"cell": {"a": 7.548, "b": 4.301, "c": 11.065, "beta": 102.27}, "sites": [["Rb", "2e", 0.1511, 0.25, 0.183], ["K", "2e", 0.7373, 0.25, 0.4486], ["Na", "2e", 0.3726, 0.25, 0.8601], ["Cl", "2e", 0.0603, 0.25, 0.6755], ["Cl", "2e", 0.5464, 0.25, 0.6697], ["Cl", "2e", 0.7231, 0.25, 0.0182]], "relaxed_in": "r²SCAN+rVV10", "starting_structure": "a calculated one from the Alexandria database"}, "values": {"refractive_index_at_long_wavelengths": 1.55, "electronic_permittivity": 2.41, "refractive_index_at_589_nm": 1.57, "birefringence_at_long_wavelengths": 0.004, "birefringence_at_589_nm": 0.005, "abbe_number": 50, "onset_of_direct_absorption_at_1_per_μm_eV": 6.23, "onset_above_band_gap_eV": 0.21, "onset_of_direct_absorption_at_10_per_μm_eV": 7.03, "direct_absorption_at_589_nm_per_μm": 0, "efficiency_of_an_ideal_solar_cell_0.5_μm_thick_by_direct_absorption_percent": 0.0}, "ground_state": {"method": "r²SCAN+rVV10", "program": "dft", "energy_above_hull_meV_per_atom": 30, "magnetic_order": "none"}, "notes_on_the_results": {"notes": ["Every transition is moved up by 0.80 eV, which makes the least direct gap 6.02 eV, as in HSE06. That is also its band gap.", "The transition across r²SCAN+rVV10's least direct gap, at Γ, is allowed: its Kane energy 2|p|²/m is 1.19 eV, as a mean over polarisations.", "Some polarisation reaches 1 per μm at 6.05 eV, and at 6.43 eV all of them do, a spread of 0.39 eV. The first polarisation lies nearly perpendicular to the bc plane and the last along b, 90° apart.", "Up to 13 eV, the mean ε₂, smoothed by 0.1 eV, has peaks of 2.3 at 8.5 eV, 2.7 at 9.6 eV and 3.3 at 12.1 eV."]}, "run_times": {"this_property": ["HSE06 single point with band energies (12 atoms, 18 k-points, bands at 6 k-points): 17 s on 16 vCPUs (Intel Xeon).", "r²SCAN+rVV10 single point with independent-particle optics (12 atoms, 48 k-points, 24-point k-mesh for the optics, 111 bands, k·p interpolation between the k-points): 89 s on 4 vCPUs (Intel Xeon).", "r²SCAN+rVV10 single point with independent-particle optics (12 atoms, 48 k-points, 1 k-point for the optics, 35 empty bands): 46 s on 4 vCPUs (Intel Xeon).", "Together these used 14 vCPU-minutes."]}}